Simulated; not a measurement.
{"series": "A free film of a compound in the phase tetragonal (P4₂/nmc) with (101) faces, 5 layers of cations thick, at -3% biaxial strain, bare", "what_changes": "the compound", "about": "These values are gathered from the members' own records, and the series may have further members that aren't given here. A pair of members is compared in the methods that have both. The methods disagree on it if two put it in opposite orders, each by more than any stated margin, and it's otherwise too close to tell if one is within that margin. Signs are counted likewise. A percentage is null where the mean size is within the margin. Agreement between methods doesn't show that they're right.", "quantities": [{"quantity": "the mean surface energy of its two faces, in J/m²", "methods_and_checks": ["Single points, in VASP unless another code is named, on r²SCAN+rVV10 structures that the learned potential PET-MAD searched, at 0 K with static nuclei. One-shot HSE06 is HSE06's energy and levels on r²SCAN+rVV10's orbitals, without self-consistency. r²SCAN+rVV10's bare surface energies, as means over Wulff shapes, against 17 measured on oxides, nearly all by calorimetry on powders: 28% off on average (our mark is 25%), and 7 are too large in size; the changes between them are 79% off (mark 50%), and 37 of 49 go the right way. This missed our marks. The measurements disagree too: monoclinic ZrO2 has 3.45 J/m² by its heat of solution (Radha et al., 2009), and 1.93 by that of adsorbing water (Drazin and Castro, 2015). r²SCAN+rVV10's shifts of the outer atoms, against 18 from diffraction on TiO2, Al2O3, MgO and ZnO: 64% off on average (our mark is 40%), and 12 are too large in size; 16 of 18 have the right sign. This missed our marks. A search with twice the effort, from another seed, found a lower form, by over 0.02 J/m², in 0 of 40 bare films that keep their phase. The largest gain was 0.00 J/m², or 0% of their mean surface energy. The records give the forms so found, but a film with no such start may have missed as much."], "members": [{"member": "HfO2", "r²SCAN+rVV10": 1.462, "r²SCAN": 1.322, "PBEsol": 1.179, "LDA": 1.196, "one-shot HSE06": 1.222}, {"member": "ZrO2", "r²SCAN+rVV10": 1.326, "r²SCAN": 1.179, "PBEsol": 1.048, "LDA": 1.082, "one-shot HSE06": 1.077}, {"member": "Hf0.5Zr0.5O2", "r²SCAN+rVV10": 1.394, "r²SCAN": 1.243, "PBEsol": 1.116, "LDA": 1.161, "one-shot HSE06": 1.144}], "agreement": {"margin": 0.02, "all methods": {"on_each_member's_sign": {"agree": 3, "disagree": 0}, "on_each_pair's_order": {"agree": 3, "disagree": 0}}, "r²SCAN against r²SCAN+rVV10": {"on_each_member's_sign": {"agree": 3, "disagree": 0}, "on_each_pair's_order": {"agree": 3, "disagree": 0}, "mean_difference": -0.146, "mean_absolute_difference_as_percent_of_the_mean_size": 10.5, "mean_absolute_difference_in_changes_between_members_as_percent_of_their_mean_size": 8.1}, "PBEsol against r²SCAN+rVV10": {"on_each_member's_sign": {"agree": 3, "disagree": 0}, "on_each_pair's_order": {"agree": 3, "disagree": 0}, "mean_difference": -0.28, "mean_absolute_difference_as_percent_of_the_mean_size": 20.1, "mean_absolute_difference_in_changes_between_members_as_percent_of_their_mean_size": 3.7}, "LDA against r²SCAN+rVV10": {"on_each_member's_sign": {"agree": 3, "disagree": 0}, "on_each_pair's_order": {"agree": 3, "disagree": 0}, "mean_difference": -0.248, "mean_absolute_difference_as_percent_of_the_mean_size": 17.8, "mean_absolute_difference_in_changes_between_members_as_percent_of_their_mean_size": 24.3}, "one-shot HSE06 against r²SCAN+rVV10": {"on_each_member's_sign": {"agree": 3, "disagree": 0}, "on_each_pair's_order": {"agree": 3, "disagree": 0}, "mean_difference": -0.246, "mean_absolute_difference_as_percent_of_the_mean_size": 17.7, "mean_absolute_difference_in_changes_between_members_as_percent_of_their_mean_size": 7.4}}}, {"quantity": "the film's energy over the compound's usual crystal, in meV per cation", "methods_and_checks": ["Single points, in VASP unless another code is named, on r²SCAN+rVV10 structures that the learned potential PET-MAD searched, at 0 K with static nuclei. One-shot HSE06 is HSE06's energy and levels on r²SCAN+rVV10's orbitals, without self-consistency. r²SCAN+rVV10's bare surface energies, as means over Wulff shapes, against 17 measured on oxides, nearly all by calorimetry on powders: 28% off on average (our mark is 25%), and 7 are too large in size; the changes between them are 79% off (mark 50%), and 37 of 49 go the right way. This missed our marks. The measurements disagree too: monoclinic ZrO2 has 3.45 J/m² by its heat of solution (Radha et al., 2009), and 1.93 by that of adsorbing water (Drazin and Castro, 2015). r²SCAN+rVV10's shifts of the outer atoms, against 18 from diffraction on TiO2, Al2O3, MgO and ZnO: 64% off on average (our mark is 40%), and 12 are too large in size; 16 of 18 have the right sign. This missed our marks. A search with twice the effort, from another seed, found a lower form, by over 0.02 J/m², in 0 of 40 bare films that keep their phase. The largest gain was 0.00 J/m², or 0% of their mean surface energy. The records give the forms so found, but a film with no such start may have missed as much."], "members": [{"member": "HfO2", "r²SCAN+rVV10": 513.9, "r²SCAN": 475.7, "PBEsol": 436.8, "LDA": 457.0, "one-shot HSE06": 448.3}, {"member": "ZrO2", "r²SCAN+rVV10": 436.3, "r²SCAN": 401.0, "PBEsol": 370.7, "LDA": 383.8, "one-shot HSE06": 381.8}, {"member": "Hf0.5Zr0.5O2", "r²SCAN+rVV10": 475.5, "r²SCAN": 437.0, "PBEsol": 405.1, "LDA": 427.0, "one-shot HSE06": 414.3}], "agreement": {"margin": 3.0, "all methods": {"on_each_member's_sign": {"agree": 3, "disagree": 0}, "on_each_pair's_order": {"agree": 3, "disagree": 0}}, "r²SCAN against r²SCAN+rVV10": {"on_each_member's_sign": {"agree": 3, "disagree": 0}, "on_each_pair's_order": {"agree": 3, "disagree": 0}, "mean_difference": -37.3, "mean_absolute_difference_as_percent_of_the_mean_size": 7.9, "mean_absolute_difference_in_changes_between_members_as_percent_of_their_mean_size": 4.1}, "PBEsol against r²SCAN+rVV10": {"on_each_member's_sign": {"agree": 3, "disagree": 0}, "on_each_pair's_order": {"agree": 3, "disagree": 0}, "mean_difference": -71.0, "mean_absolute_difference_as_percent_of_the_mean_size": 14.9, "mean_absolute_difference_in_changes_between_members_as_percent_of_their_mean_size": 14.8}, "LDA against r²SCAN+rVV10": {"on_each_member's_sign": {"agree": 3, "disagree": 0}, "on_each_pair's_order": {"agree": 3, "disagree": 0}, "mean_difference": -52.6, "mean_absolute_difference_as_percent_of_the_mean_size": 11.1, "mean_absolute_difference_in_changes_between_members_as_percent_of_their_mean_size": 10.8}, "one-shot HSE06 against r²SCAN+rVV10": {"on_each_member's_sign": {"agree": 3, "disagree": 0}, "on_each_pair's_order": {"agree": 3, "disagree": 0}, "mean_difference": -60.4, "mean_absolute_difference_as_percent_of_the_mean_size": 12.7, "mean_absolute_difference_in_changes_between_members_as_percent_of_their_mean_size": 14.3}}}, {"quantity": "the film's gap, in eV", "methods_and_checks": ["Single points, in VASP unless another code is named, on r²SCAN+rVV10 structures that the learned potential PET-MAD searched, at 0 K with static nuclei. One-shot HSE06 is HSE06's energy and levels on r²SCAN+rVV10's orbitals, without self-consistency. The crystals' ionisation energies in HSE06, one-shot or self-consistent, against 9 from photoemission on oxides and GaN: 7% off on average (our mark is 10%), and 3 are too large in size; the changes between them are 71% off (mark 50%), and 24 of 27 go the right way. This missed our marks. A search with twice the effort, from another seed, found a lower form, by over 0.02 J/m², in 0 of 40 bare films that keep their phase. The largest gain was 0.00 J/m², or 0% of their mean surface energy. The records give the forms so found, but a film with no such start may have missed as much. One-shot gaps are wider than self-consistent ones by 10% in TiO2, 32% in CeO2, and within 5% of them in our other compounds that had both."], "members": [{"member": "HfO2", "r²SCAN+rVV10": 4.87, "one-shot HSE06": 6.08}, {"member": "ZrO2", "r²SCAN+rVV10": 4.35, "one-shot HSE06": 5.58}, {"member": "Hf0.5Zr0.5O2", "r²SCAN+rVV10": 4.22, "one-shot HSE06": 5.45}], "agreement": {"margin": 0.05, "one-shot HSE06 against r²SCAN+rVV10": {"on_each_member's_sign": {"agree": 3, "disagree": 0}, "on_each_pair's_order": {"agree": 3, "disagree": 0}, "mean_difference": 1.22, "mean_absolute_difference_as_percent_of_the_mean_size": 27.3, "mean_absolute_difference_in_changes_between_members_as_percent_of_their_mean_size": 3.1}}}, {"quantity": "the crystal's ionisation energy through the film's faces, as their mean, in eV", "methods_and_checks": ["Single points, in VASP unless another code is named, on r²SCAN+rVV10 structures that the learned potential PET-MAD searched, at 0 K with static nuclei. One-shot HSE06 is HSE06's energy and levels on r²SCAN+rVV10's orbitals, without self-consistency. The crystals' ionisation energies in HSE06, one-shot or self-consistent, against 9 from photoemission on oxides and GaN: 7% off on average (our mark is 10%), and 3 are too large in size; the changes between them are 71% off (mark 50%), and 24 of 27 go the right way. This missed our marks. A search with twice the effort, from another seed, found a lower form, by over 0.02 J/m², in 0 of 40 bare films that keep their phase. The largest gain was 0.00 J/m², or 0% of their mean surface energy. The records give the forms so found, but a film with no such start may have missed as much. One-shot gaps are wider than self-consistent ones by 10% in TiO2, 32% in CeO2, and within 5% of them in our other compounds that had both."], "members": [{"member": "HfO2", "r²SCAN+rVV10": 7.93, "one-shot HSE06": 8.65}, {"member": "ZrO2", "r²SCAN+rVV10": 7.85, "one-shot HSE06": 8.57}, {"member": "Hf0.5Zr0.5O2", "r²SCAN+rVV10": 7.7, "one-shot HSE06": 8.42}], "agreement": {"margin": 0.05, "one-shot HSE06 against r²SCAN+rVV10": {"on_each_member's_sign": {"agree": 3, "disagree": 0}, "on_each_pair's_order": {"agree": 3, "disagree": 0}, "mean_difference": 0.72, "mean_absolute_difference_as_percent_of_the_mean_size": 9.2, "mean_absolute_difference_in_changes_between_members_as_percent_of_their_mean_size": 0.0}}}, {"quantity": "the mean surface stress, in N/m", "methods_and_checks": ["Single points, in VASP unless another code is named, on r²SCAN+rVV10 structures that the learned potential PET-MAD searched, at 0 K with static nuclei. One-shot HSE06 is HSE06's energy and levels on r²SCAN+rVV10's orbitals, without self-consistency. It hasn't been checked against measurements. A search with twice the effort, from another seed, found a lower form, by over 0.02 J/m², in 0 of 40 bare films that keep their phase. The largest gain was 0.00 J/m², or 0% of their mean surface energy. The records give the forms so found, but a film with no such start may have missed as much."], "members": [{"member": "HfO2", "r²SCAN+rVV10": -2.52}, {"member": "ZrO2", "r²SCAN+rVV10": -1.07}, {"member": "Hf0.5Zr0.5O2", "r²SCAN+rVV10": -0.96}]}]}